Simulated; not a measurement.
{"formula": "LaMg3As3", "space_group": "R-3", "property": "effective masses", "method": {"name": "r²SCAN+rVV10 without spin–orbit coupling or phonons, as the bare bands' conductivity masses, averaged over each edge's carriers at 300 K", "program": "The DFT code and BoltzTraP2 26.3.1", "known_error": "In our tests against HSE06 with spin–orbit coupling, r²SCAN's mean masses were 8% off for the electrons of 12 semiconductors and 13% off for the holes of nine, which were mostly too light."}, "notes": ["A carrier's mass is the harmonic mean over directions.", "The distance to the next band is the least at one k-point, among the states within 0.1 eV of the edge.", "Coordinates of k are in the reciprocal axes of the conventional cell.", "The remaining notes are on the crystal's structure and ground state.", "The gap in r²SCAN+rVV10 is typically 20 to 30% too narrow, by our tests."], "structure": {"cell": {"a": 7.605, "c": 21.424}, "sites": [["La", "6c", 0, 0, 0.1666], ["Mg", "18f", 0.0068, 0.317, 0.6212], ["As", "18f", 0.004, 0.3512, 0.4146]], "relaxed_in": "r²SCAN+rVV10", "starting_structure": "a calculated one from the Alexandria database"}, "values": {"electron_mass_mₑ": 0.58, "electron_masses_by_direction_mₑ": {"in the ab plane": 0.4, "along c": 3.9}, "electron_density_of_states_mass_mₑ": 2.8, "effective_density_of_conduction_states_at_300_K_per_cm3": 1.2e+20, "conduction_bottom_at": "near k = (0.01, 0.49, 0.5)", "distance_to_the_next_conduction_band_eV": 0.31, "hole_mass_mₑ": 0.46, "hole_masses_by_direction_mₑ": {"in the ab plane": 1.1, "along c": 0.21}, "hole_density_of_states_mass_mₑ": 0.59, "effective_density_of_valence_states_at_300_K_per_cm3": 1.1e+19, "valence_top_at": "Γ", "distance_to_the_next_valence_band_eV": 0.13}, "ground_state": {"method": "r²SCAN+rVV10", "program": "dft", "energy_above_hull_meV_per_atom": 31, "magnetic_order": "none"}, "run_times": {"this_property": ["r²SCAN+rVV10 single point with band energies, 6 runs (14 atoms, 3×3×3 k-mesh): from 8 s (bands at 35 k-points) to 26 s (bands at 320 k-points) on 16 vCPUs (AMD EPYC), summing to 1.9 min.", "BoltzTraP2, band interpolation and Boltzmann transport (14 atoms, 6 bands, 773 irreducible k-points): 35 s on 4 vCPUs (AMD EPYC).", "Together these used 34 vCPU-minutes."]}}